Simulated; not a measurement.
{"formula": "Li2AuAs", "space_group": "Cmcm", "property": "relaxed structure and formation energy", "method": {"name": "r²SCAN", "program": "dft", "known_error": "On compounds other than oxides and halides in our tests, it missed measured formation enthalpies by 0.06 eV per atom and volumes by 1.6% on average. Its competing phases and elements may have used any of our builds. Put on one zero, their energies agreed within 0.13 meV per atom in nine of ten, but about one magnetic run in fifty ended in another state."}, "notes": ["A learned potential took the relaxation's first steps, and DFT finished it. No distortion of lower symmetry was looked for, except any that an order of spins or orbitals brings, so the crystal may be unstable against one.", "The values with spin–orbit coupling rest on a further run, with no atom moved. All the others leave it out.", "The hull is built from a list of measured and predicted phases of these elements, in the same method. Most of those were relaxed by a learned potential and then loosely by DFT, which in a few left the potential's cell as it was.", "In our tests the cohesive energies of 22 transition metals missed by 0.4 eV per atom on average, and a compound carries its elements' errors in proportion.", "The states at the Fermi level are averaged over about 0.1 eV.", "The formation energy is relative to bcc Li, fcc Au and black As (not its usual form)."], "caution": "Some of these results are doubtful; see the notes after them.", "values": {"formation_energy_eV_per_atom": -0.64, "energy_above_hull_meV_per_atom": 0, "cohesive_energy_eV_per_atom": 3.0, "band_gap_eV": 0.0, "states_at_fermi_level_per_eV_per_atom": 0.03, "unenhanced_sommerfeld_coefficient_mJ_per_K2_per_mol_of_atoms": 0.06, "density_g_per_cm3": 6.74, "volume_Å3_per_atom": 17.6, "magnetic_order": "none", "formation_energy_with_spin_orbit_eV_per_atom": -0.643, "band_gap_with_spin_orbit_eV": 0.0, "states_at_fermi_level_with_spin_orbit_per_eV_per_atom": 0.03, "dimensions_of_bonding": 3, "is_polar": false, "nearest_neighbours_Å": {"Au–As": 2.51, "Li–As": 2.65}, "neighbours": {"Li": "4 As (1 at 2.65, 1 at 2.66 and 2 at 3.13 Å), 1 Li at 2.86 Å and 4 Au (2 at 2.97 and 2 at 3.01 Å)", "Au": "2 As at 2.51 Å (180° apart), 2 Au at 2.79 Å and 8 Li (4 at 2.97 and 4 at 3.01 Å)", "As": "2 Au at 2.51 Å and 8 Li (2 at 2.65, 2 at 2.66 and 4 at 3.13 Å)"}, "lowest_mixture_of_other_formulas": [{"formula": "Li3As", "space_group": "P6_3/mmc", "share_of_atoms": 0.429, "formation_energy_eV_per_atom": -0.823, "structure_is_from": "the Materials Project"}, {"formula": "LiAuAs", "space_group": "Imm2", "share_of_atoms": 0.429, "formation_energy_eV_per_atom": -0.432, "structure_is_by_analogy": true}, {"formula": "LiAu3", "space_group": "Pm-3m", "share_of_atoms": 0.143, "formation_energy_eV_per_atom": -0.366, "structure_is_from": "the Materials Project"}], "energy_above_that_mixture_meV_per_atom": -50}, "structure": {"cell": {"a": 7.748, "b": 6.524, "c": 5.571}, "sites": [["Li", "8g", 0.1846, 0.3374, 0.25], ["Au", "4a", 0, 0, 0], ["As", "4c", 0, 0.6808, 0.25]], "relaxed_in": "r²SCAN", "before_relaxation": {"source": "a calculated one, made by putting other elements into a structure from the Materials Project or the Crystallography Open Database and relaxing it with the learned potential PET-OMat", "space_group": "Cmcm", "cell": {"a": 7.74, "b": 6.515, "c": 5.653}, "sites": [["Li", "8g", 0.1855, 0.3344, 0.25], ["Au", "4a", 0, 0, 0], ["As", "4c", 0, 0.6775, 0.25]]}}, "notes_on_the_results": {"notes": ["Through its 4 As, Li shares a face with 1 Li, edges with 6 Li, and corners with 13 Li (Li–As–Li 80 to 176°). That count leaves out Au.", "Another structure of this formula, one built by analogy with a form of Li₂AuP, in space group C2/c, lies 3 meV per atom above the crystal, which counts as a tie, and its volume is about 10% larger.", "The relaxed crystal is itself among the listed phases, one built by analogy with a form of Li₂AuBi.", "No moments survive from a start with parallel spins.", "It has no gap, as the valence and conduction bands overlap, by at least 0.29 eV.", "With spin–orbit coupling it has no gap, as the valence and conduction bands overlap by at least 0.30 eV. Without it there is none, as they overlap by at least 0.29 eV. The two overlaps come from different k-points, so a change in them needn't all be the coupling's."]}, "run_times": {"relaxation_and_ground_state": ["r²SCAN single point, 4 runs (8 atoms): from 12 s (60 k-points, spin-polarised) to 29 s (640 k-points) on 4 vCPUs (Intel Xeon), summing to 69 s.", "r²SCAN relaxation (8 atoms, 288 k-points, 5 steps): 10 s on 16 vCPUs (Intel Xeon).", "r²SCAN single point with band energies, 2 runs (8 atoms, 320 k-points): 10 s (bands at 274 k-points) and 18 s (bands at 839 k-points) on 16 vCPUs (Intel Xeon).", "r²SCAN single point with band energies (8 atoms, 320 k-points, bands at 11 k-points): 13 s on 4 vCPUs (Intel Xeon).", "r²SCAN single point with density of states (8 atoms, 216 k-points, 1,728-point k-mesh for the density of states): 5 s on 16 vCPUs (Intel Xeon).", "r²SCAN+SOC single point with density of states (8 atoms, 216 k-points, 1,728-point k-mesh for the density of states): 35 s on 16 vCPUs (Intel Xeon).", "r²SCAN+SOC single point with band energies (8 atoms, 216 k-points, bands at 14 k-points): 7 s on 16 vCPUs (AMD EPYC).", "Together these used 28 vCPU-minutes."]}}